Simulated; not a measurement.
{"formula": "Sc4GeTe4", "space_group": "C2/m", "property": "surface energy and work function", "of": {"face": "(3 1 -2)", "termination": "Sc, with Sc2GeTe4 at 0.14 Å beneath it as cut"}, "method": {"name": "r²SCAN+rVV10 on a slab", "program": "dft", "known_error": "In our r²SCAN tests, work functions were 0.2 eV too low on average and up to 0.7 (37 faces of 16 crystals), and five elements' mean surface energies within 21% of measurement; compounds' are untested."}, "notes": ["The surface stress is rough: in our test on one face of a metal, it went from 0.8 to 1.9 N/m with the mesh and the thickness.", "The cut breaks 7.3 Sc–Te (2.88 to 2.99 Å) and 2.4 Sc–Ge (2.75 Å) bonds per nm², for the two new faces together.", "The slab is bare and stoichiometric. A learned potential (PET-OMat) chose its cut and starting positions, from which r²SCAN+rVV10 relaxed it. A reconstruction may have been missed, and no other thickness was tried.", "The values leave out spin–orbit coupling."], "values": {"surface_energy_J_per_m2": 0.61, "work_function_eV": 4.65, "tensile_surface_stress_averaged_over_directions_N_per_m": 1.0, "outer_atoms_move_out_from_slab_middle_A": {"Sc": -0.25}}, "structure": {"cell": {"a": 13.596, "b": 4.059, "c": 10.013, "beta": 120.19}, "sites": [["Sc", "4i", 0.1911, 0, 0.2891], ["Sc", "4i", 0.4105, 0, 0.0923], ["Ge", "2a", 0, 0, 0], ["Te", "4i", 0.1949, 0, 0.799], ["Te", "4i", 0.3987, 0, 0.5968]], "relaxed_in": "r²SCAN+rVV10", "starting_structure": "a calculated one from the Alexandria database", "slab": {"atoms": 36, "thickness_A": 11.5, "surface_cell": {"a": 9.06, "b": 9.13, "gamma": 90.3}}}, "ground_state": {"method": "r²SCAN+rVV10", "program": "dft", "energy_above_hull_meV_per_atom": 3, "magnetic_order": "none"}, "notes_on_the_results": {"notes": ["The remaining notes are on the crystal's structure and ground state.", "Spin–orbit coupling takes the ground state's density of states at the Fermi level from 0.09 to 0.12 per eV per atom."]}, "run_times": {"this_property": ["The learned potential PET-OMat, first guess at the structure, which DFT may not use (9 atoms): 9 s on 4 vCPUs (Intel Xeon).", "The learned potential PET-OMat, screening and relaxations of candidate slabs, 3 runs (at most 112 atoms): from 37 s (1 face) to 2.3 min (18 faces) on 16 vCPUs, summing to 3.5 min.", "r²SCAN+rVV10 relaxation in a fixed cell, 4 runs (cell with vacuum): from 20 s (18 atoms, 81 k-points, 4 steps) to 1.7 min (36 atoms, 18 k-points, 5 steps) on 16 vCPUs (AMD EPYC), summing to 3.9 min.", "r²SCAN+rVV10 single point, 7 runs: from 28 s (18 atoms, 112 k-points, cell with vacuum) to 70 s (36 atoms, 42 k-points, cell with vacuum) on 16 vCPUs, summing to 5.2 min.", "r²SCAN+rVV10 single point with band energies (36 atoms, 42 k-points, bands at 15 k-points, cell with vacuum): 81 s on 16 vCPUs (AMD EPYC).", "Together these used 3.7 vCPU-hours.", "These runs were for 4 cuts of its faces together."]}}